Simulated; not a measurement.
{"formula": "HfZrIr", "space_group": "Pnma", "property": "plasma frequency and Fermi velocity", "method": {"name": "r²SCAN", "program": "The DFT code and BoltzTraP2 26.3.1", "known_error": "In our tests on 28 metals, its plasma frequencies missed the measured ones by 13% in the median and were mostly too high, most of all in the magnets Fe and FeSn, at 1.7 and 2.6 times the measured."}, "notes": ["BoltzTraP2 interpolated the bands from 380 irreducible k-points. The sums over the Fermi surface are at 300 K, without spin–orbit coupling. The plasma frequency is Drude's, unscreened. All electrons are taken to have one mean free path λ, which isn't calculated. Correlations that make electrons heavier are left out."], "structure": {"cell": {"a": 6.63, "b": 4.492, "c": 8.139}, "sites": [["Hf", "4c", 0.1489, 0.25, 0.0825], ["Zr", "4c", 0.0079, 0.25, 0.6751], ["Ir", "4c", 0.246, 0.25, 0.4131]], "relaxed_in": "r²SCAN", "starting_structure": "a calculated one from the Open Quantum Materials Database"}, "values": {"plasma_frequency_eV": 3.12, "rms_fermi_velocity_1e5_m_per_s": 3.22, "resistivity_times_mean_free_path_1e-16_ohm_m2": 18.9, "lowest_plasma_frequency_eV": 2.77, "highest_plasma_frequency_eV": 3.36, "resistivity_times_mean_free_path_along_best_axis_1e-16_ohm_m2": 15.9, "resistivity_times_mean_free_path_along_worst_axis_1e-16_ohm_m2": 23.5}, "ground_state": {"method": "r²SCAN", "program": "dft", "energy_above_hull_meV_per_atom": 0, "magnetic_order": "none"}, "notes_on_the_results": {"notes": ["The plasma frequency is 3.36 eV along b, 3.21 along a and 2.77 along c, with a root mean square of 3.12. On their own k-mesh, these sums have 0.73 states per eV and atom at the Fermi level.", "The resistivity times λ is 15.9 × 10⁻¹⁶ Ω m² along b, 18.6 along a and 23.5 along c, with a harmonic mean of 18.9."]}, "run_times": {"this_property": ["r²SCAN single point with band energies, 5 runs (12 atoms, 200 k-points): from 9 s (bands at 156 k-points) to 37 s (bands at 320 k-points) on 16 vCPUs, summing to 1.9 min.", "BoltzTraP2, band interpolation and Boltzmann transport, 3 runs (12 atoms): from 4 s (7 bands, 60 irreducible k-points) to 4 s (10 bands, 380 irreducible k-points) on 4 vCPUs (Intel Xeon), summing to 12 s.", "Together these used 32 vCPU-minutes."]}}